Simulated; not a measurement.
{"formula": "NaPuH2Br8", "space_group": "P-1", "property": "refractive index and optical absorption", "method": {"name": "r²SCAN+rVV10 by independent particles, moved to HSE06's gap, without excitons, local fields, phonons or spin–orbit coupling", "program": "dft", "known_error": "We have no test on magnets, and in our tests on 54 other crystals with direct gaps over 1.2 eV, it missed the refractive index measured below the gap by 3% on average."}, "notes": ["Spin–orbit coupling, which is left out, splits a partly filled f shell, and may change the gap and this spectrum markedly.", "The onsets share the error of HSE06's gap. We have no test on such magnets, and in our tests on four magnetic dioxides of actinides HSE06 missed the measured gap by 0.3 eV on average.", "The remaining notes are on the crystal's structure and ground state.", "A partly filled 5f shell has several states in r²SCAN, and a calculation can end in one that is up to 0.1 eV per atom above the lowest, with another gap and another ranking of the magnetic orders.", "r²SCAN puts the filled 5f levels of plutonium too high and the empty ones too low, so the real gap may be much wider than r²SCAN's, as it was by 1.5 to 2 eV in our tests of three dioxides.", "r²SCAN+rVV10 can choose the wrong magnetic order, or give one to a crystal that really has none."], "caution": "The crystal's structure or ground state is in some doubt; see the notes after the results.", "values": {"refractive_index_at_long_wavelengths": 2.04, "electronic_permittivity": 4.15, "refractive_index_at_589_nm": 2.23, "refractive_index_at_589_nm_by_polarisation": {"at 28° from b": 1.8, "at 41° from a": 2.35, "at 25° from c": 2.48}, "birefringence_at_long_wavelengths": 0.039, "birefringence_at_589_nm": 0.683, "abbe_number": null, "onset_of_direct_absorption_at_1_per_μm_eV": 1.74, "onset_above_band_gap_eV": 0.22, "onset_of_direct_absorption_at_10_per_μm_eV": 2.15, "direct_absorption_at_589_nm_per_μm": 7.4, "efficiency_of_an_ideal_solar_cell_0.5_μm_thick_by_direct_absorption_percent": 24.9}, "structure": {"cell": {"a": 6.472, "b": 6.731, "c": 8.119, "alpha": 89.64, "beta": 89.58, "gamma": 85.15}, "sites": [["Na", "1a", 0, 0, 0], ["Pu", "1b", 0, 0, 0.5], ["H", "2i", 0.2628, 0.3353, 0.1831], ["Br", "2i", 0.2448, 0.8165, 0.268], ["Br", "2i", 0.2385, 0.304, 0.494], ["Br", "2i", 0.2436, 0.8179, 0.732], ["Br", "2i", 0.2734, 0.3277, 0.0058]], "relaxed_in": "r²SCAN+rVV10", "starting_structure": "a calculated one from the Alexandria database"}, "ground_state": {"method": "r²SCAN+rVV10", "program": "dft", "energy_above_hull_meV_per_atom": 48, "magnetic_order": "antiferromagnetic"}, "notes_on_the_results": {"notes": ["Every transition is moved up by 0.69 eV, which makes the least direct gap 1.56 eV, as in HSE06. The band gap in HSE06 is 1.52 eV, and without phonons nothing is absorbed between the two.", "The transition across r²SCAN+rVV10's least direct gap is forbidden or nearly so: its Kane energy 2|p|²/m is under 0.01 eV. No transition at that point up to 3.0 eV higher has a mean Kane energy of 1 eV.", "Some polarisation reaches 1 per μm at 1.73 eV, and at 1.85 eV all of them do, a spread of 0.12 eV. The first polarisation lies nearly perpendicular to the ac plane and the last along c, 87° apart.", "Up to 9 eV, the mean ε₂, smoothed by 0.1 eV, has peaks of 1.8 at 2.3 eV, 3.3 at 4.0 eV, 3.1 at 6.0 eV and 2.8 at 7.2 eV.", "Light of 589 nm lies above the direct gap, so the index there is the real part of a complex one, which we haven't tested and which can change fast with the wavelength. The mean index doesn't rise from 656 nm to 486, where it is 2.31 and 1.99, so it has no Abbe number.", "Sunlight (AM1.5G) offers 28.2 mA/cm² above the band gap of 1.52 eV, of which a film 500 nm thick on a mirror, with no reflection at its front, absorbs 22.2. With only the radiative loss of a perfect absorber with that gap, a film's efficiency would be 24.9%.", "In a magnet one shift for all transitions is crude, and those within an ion's own shell, which colour many such crystals, are missing. Local fields would lower the index and the absorption most for light polarised perpendicular to its chains. With Pu, spin–orbit coupling could lower the edge by anything from almost nothing to about 1.2 eV, and no value from this spectrum is corrected for that. If p, d or f levels of Pu form a band edge, spin–orbit coupling mixes them, which can brighten a weak or forbidden transition, though not one that parity forbids, and can shrink the spread between polarisations. r²SCAN+rVV10 misplaces the f levels of Pu, so the transitions from or to them are unreliable.", "The remaining notes are on the crystal's structure and ground state.", "The ground state's moments on plutonium are the spins alone, without the orbital moments that spin–orbit coupling brings. The real moments on plutonium, and their order, may be quite different, or they may vanish."]}, "run_times": {"this_property": ["HSE06 single point with band energies, 2 runs (24 atoms, 12 k-points, bands at 7 k-points, spin-polarised): 22 to 29 min each on 32 vCPUs (Intel Xeon).", "PBEsol+U single point, 2 runs (24 atoms, 4 k-points, spin-polarised): 29 to 48 s each on 4 vCPUs (Intel Xeon).", "PBEsol+U search for the lowest filling of the orbitals (24 atoms, 4 k-points, spin-polarised, light settings): 4.5 min on 4 vCPUs (Intel Xeon).", "r²SCAN+rVV10 single point with independent-particle optics (24 atoms, 54 k-points, 148 empty bands, k·p interpolation between the k-points, spin-polarised): 19 min on 32 vCPUs (AMD EPYC).", "r²SCAN+rVV10 single point with independent-particle optics (24 atoms, 54 k-points, 1 k-point for the optics, 62 empty bands, spin-polarised): 12 min on 16 vCPUs (Intel Xeon).", "Together these used 41 vCPU-hours."]}}